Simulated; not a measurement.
{"property": "capture of carriers at a defect's level", "host": "silicon", "formula": "Si", "space_group": "Fd-3m", "defect": "Ga on a site of Si next to Zn on a site of Si", "symbol": "Ga_Si–Zn_Si", "level": "(0/-1)", "series": ["Capture at the levels of Ga_Si–Zn_Si in silicon", "Capture at the (0/-1) level of Ga_Si in silicon, alone and with a neighbouring defect", "Capture at the (0/-1) level of Zn_Si in silicon, alone and with a neighbouring defect"], "method": "Every value is calculated by DFT, and not measured, in our plane-wave PAW DFT code. Each is under its method's name: the screened hybrid HSE06; DD-r²SCAN, which is r²SCAN with a share of 1/ε∞ = 0.089 of unscreened exact exchange; the middle-range hybrid HISS; or plain r²SCAN, whose gap is too narrow. The cell has 216 sites, on r²SCAN's lattice, with a shifted 2×2×2 k-mesh and smooth cutoffs centred on 300 eV (HSE06 and HISS) and 360 eV (DD-r²SCAN and r²SCAN). Each charge's start came from a search of many sites, shapes and spins in r²SCAN and HSE06, on an earlier build. HSE06 relaxed those starts. To find two states that a downhill path joins, one charge's structure is then given the other charge and relaxed. Each method relaxed both states at those spins, and followed each along the line through the minima, with closed shells kept unpolarised. Lower electronic states were searched for at both minima's structures, and not at the other points. The points take a looser SCF tolerance than the default, which moved a test's energy by under 0.2 meV. Where the carrier leaves its orbital on the defect, the difference of the two curves is extended as a straight line. Levels have Kumagai and Oba's correction (Phys. Rev. B 89, 195205), and count from that method's own band edges. Cross-sections follow Alkauskas, Yan and Van de Walle (Phys. Rev. B 90, 075202), on each method's anharmonic curves. All take HSE06's electron–phonon coupling with the bands within 26 meV of the edge, uncorrected for the cell's charge, and a point charge's Sommerfeld factor at HSE06's harmonic mean mass. That analysis is by our own code. There is no spin–orbit coupling, dispersion term, vibrational entropy or narrowing of the gap by vibrations.", "lab_check": {"result": "This kind missed most of the marks that were set before it was compared with measurements. Only its levels passed. The figures are HSE06's, mostly for Si, Ge and GaN, and no gate oxide or silicon nitride was checked.", "levels": "Passed in HSE06 and DD-r²SCAN, and missed in the other two. 55 of 57 were found, and missed by 0.13 eV on average (10% of the gap), and by up to 0.67. DD-r²SCAN's missed by 0.13, HISS's by 0.18 and r²SCAN's by 0.28. Differences within a host missed by 0.14 eV, which is 90% of their mean size, though those over 0.2 eV had the right sign in 93% of pairs. The only three in oxides (Ga₂O₃ and ZnO) were all about 0.4 eV too shallow (34 to 71% of their depth). HSE06's gaps of GaN and AlN are 8% too narrow, and the other hybrids' 5 to 16% too wide. Oxides' gaps may be further off.", "relaxation_energies": "Missed. 20 were too large by 0.17 eV on average (53% of the measured mean), as an offset and not a factor, and the other hybrids' were larger still. In GaN about 0.07 eV of that comes from how the measured ones are defined. Changes within a host were good to 28%, and those over 0.1 eV had the right sign in 96% of pairs. Ten phonon energies were 37% too low, largely as they leave out the ions beyond the cell.", "light": "Missed. All 16 energies were too low, by 0.45 eV on average (17%; DD-r²SCAN's missed by 12% and HISS's by 11%) and by up to 1.3 in ZnO, though changes over 0.2 eV within a host all had the right sign. Ten widths in GaN were within 11% on average, but their order was unreliable.", "cross_sections": "Missed badly. 30 of 44 got a value. The 16 that release under three times their relaxation energy were off by a median factor of 10, and by up to 10⁵. The other 14 were off by a median factor of about 6,000, and by up to 10¹⁰ or more, nearly all too low, as were all 7 at attractive centres.", "barriers": "Missed. The cross-sections' own had a value for only 11, which missed by 0.02 eV on average, or as much as their size. Of the 16 classical barriers on the curves, 8 were under 0.1 eV, and the rest were 0.12 to 2.3 eV. So a high barrier or a small cross-section here doesn't show that the real capture is slow."}, "known_error": "A random sample, of 69 levels of 25 defects, was repeated in HSE06 in a cell about twice as large, at one k-point. In gaps over 2 eV the levels moved by 0.3% of the gap on average, the relaxation energies by 1.5% of their mean and the barriers by 5% of theirs. In narrower gaps those were 1.3%, 7% and 27%, the last mostly in a few cases. Cross-sections typically moved under twofold, but at worst by over 10⁵ (in Ge). By the later, fuller set of those repeats, about one in nine distances between the minima, and one in seven Huang–Rhys factors, moved by 10% or more. Searching 26 crossings in all coordinates changed their barriers by about 20% of their mean, and lowered 5 by over 0.1 eV. In a small cell, VASP's HSE06 repeated 172 sums of the two relaxation energies to 0.3% of their mean in the wider gaps, and to 0.5% in the narrower. In one more it ended in another electronic state, and was 55% higher. A barrier that rests on an extended curve is rough. Searching 61 defects again, with three times the random moves, found a lower state at 7 of their 183 stable charges (4%).", "definitions": "Q is the mass-weighted distance along the straight line from the higher charge's minimum (x = 0) to the lower's (x = 1). A charge's relaxation energy is its energy at the other's structure above its own minimum. Its phonon energy is from the cell's curvature along Q about that minimum, and its Huang–Rhys factor counts the phonons in its relaxation. A barrier on the curves is the least classical energy at which the two states meet, with the carrier at its band's edge. Tunnelling or a crossing off the line can make a real activation energy far lower, and a repulsive centre's field adds to it. Marcus's is (released − λ)²/4λ, for the mean relaxation energy λ, where the two are within twofold. A capture is inverted if it releases more than the final charge's relaxation energy. Light's energies are vertical ones, between the level and that band's edge. They're given where they lie in the gap and both charges keep the carrier on the defect, and don't show that it glows. A width is at half height, for a Gaussian. It takes one vibration along the line for all those in the cell, and so is narrower than they would give wherever soft and stiff ones both take part. A cross-section is for direct capture by many phonons alone, into one final structure, and is the coefficient over √(3kT/m), with the density-of-states mass. It leaves out capture through excited or hydrogen-like states, other vibrations, Auger capture and light, so a real one can be far larger. The carrier is taken to be in its band, though many oxides trap holes by themselves. A host's atom between the sites, with an empty site beside it, has sometimes just swung aside by about 1 Å, with its bonds whole. A small v is a vacancy.", "notes_with_values_in_HSE06_unless_they_name_another_method": ["Some of these results are doubtful; see the notes after them."], "band_gap_eV": {"HSE06": 1.14, "DD-r²SCAN": 1.15, "HISS": 1.42, "r²SCAN": 0.77}, "level_above_valence_band_eV": {"HSE06": 0.22, "DD-r²SCAN": 0.22, "HISS": 0.32}, "distance_between_the_minima_u½Å": {"HSE06": 1.05, "DD-r²SCAN": 0.87, "HISS": 1.32}, "longest_move_of_an_atom_Å": {"HSE06": 0.07, "DD-r²SCAN": 0.06, "HISS": 0.09}, "states": [{"charge": 0, "net_spin_μB": 1, "structure_in_HSE06": "One Ga lies 0.30 Å from a 4-fold site of Si, with 3 Si at 2.37 to 2.38 Å and 1 Zn at 2.98 Å. One Zn lies 0.32 Å from a 4-fold site of Si, with 3 Si at 2.33 to 2.40 Å and 1 Ga at 2.98 Å. Those two atoms are 2.98 Å apart.", "relaxation_energy_eV": {"HSE06": 0.05, "DD-r²SCAN": 0.03, "HISS": 0.11}, "phonon_energy_meV": {"HSE06": 22, "DD-r²SCAN": 21, "HISS": 24}, "Huang_Rhys_factor": {"HSE06": 2.3, "DD-r²SCAN": 1.6, "HISS": 4.6}}, {"charge": -1, "net_spin_μB": 0, "structure_in_HSE06": "One Ga lies 0.30 Å from a 4-fold site of Si, with 3 Si at 2.37 Å and 1 Zn at 2.98 Å. One Zn lies 0.32 Å from a 4-fold site of Si, with 3 Si at 2.34 Å and 1 Ga at 2.98 Å. Those two atoms are 2.98 Å apart.", "relaxation_energy_eV": {"HSE06": 0.09, "DD-r²SCAN": 0.06, "HISS": 0.17}, "phonon_energy_meV": {"HSE06": 26, "DD-r²SCAN": 26, "HISS": 30}, "Huang_Rhys_factor": {"HSE06": 3.4, "DD-r²SCAN": 2.4, "HISS": 5.6}}], "electron_capture": {"reaction": "Ga_Si–Zn_Si(0) + e⁻ → Ga_Si–Zn_Si(-1)", "centre": "neutral", "energy_released_eV": {"HSE06": 0.92, "DD-r²SCAN": 0.92, "HISS": 1.09}, "barrier_rests_on_an_extended_curve_in": "DD-r²SCAN", "barrier_on_the_curves_eV": {"HSE06": 1.38, "DD-r²SCAN": 1.58, "HISS": 1.17}, "Marcus's_barrier_eV": {"HSE06": "over 2.5", "DD-r²SCAN": "over 2.5", "HISS": 1.64}, "emitted_light_eV": {"HSE06": 0.83, "DD-r²SCAN": 0.86, "HISS": 0.93}, "its_width_at_0_K_eV": {"HSE06": 0.12, "DD-r²SCAN": 0.11, "HISS": 0.17}, "absorbed_light_that_frees_the_carrier_eV": {"HSE06": 0.97, "DD-r²SCAN": 0.96, "HISS": 1.21}, "doubts_on_the_cross_section": "In HSE06 the capture releases over three times its relaxation energy, where one vibration gives far too little, and other routes usually take over.", "direct_multiphonon_cross_section_at_300_K_cm²": {"HSE06": "under 1e-24", "DD-r²SCAN": "under 1e-24", "HISS": "under 1e-24"}, "in_HSE06": {"coupling_eV_per_u½Å": 0.0074, "coupling_taken_at": "Ga_Si–Zn_Si(0)", "Sommerfeld_factor_at_300_K": 1.0}}, "hole_capture": {"reaction": "Ga_Si–Zn_Si(-1) + h⁺ → Ga_Si–Zn_Si(0)", "centre": "attractive", "energy_released_eV": {"HSE06": 0.22, "DD-r²SCAN": 0.22, "HISS": 0.32}, "barrier_rests_on_an_extended_curve_in": "HSE06, DD-r²SCAN and HISS", "barrier_on_the_curves_eV": {"HSE06": "0.2 to 0.3, by where the extension begins", "DD-r²SCAN": 0.51, "HISS": 0.1}, "Marcus's_barrier_eV": {"HSE06": 0.08, "DD-r²SCAN": 0.16, "HISS": 0.06}, "emitted_light_eV": {"HSE06": 0.17, "DD-r²SCAN": 0.19, "HISS": 0.21}, "its_width_at_0_K_eV": {"HSE06": 0.06, "DD-r²SCAN": 0.05}, "absorbed_light_that_frees_the_carrier_eV": {"HSE06": 0.31, "DD-r²SCAN": 0.29, "HISS": 0.49}, "doubts_on_the_cross_section": "An attractive centre often captures much faster through its hydrogen-like states.", "direct_multiphonon_cross_section_at_300_K_cm²": {"DD-r²SCAN": 4.9e-16, "HISS": 7e-14}, "its_range_among_the_hybrids_in_decades": 2.2, "in_HSE06": {"coupling_eV_per_u½Å": 0.055, "coupling_taken_at": "Ga_Si–Zn_Si(0)", "Sommerfeld_factor_at_300_K": 6.9}}, "agreement_between_methods": {"the_level_lies": {"in the gap's lower half": "HSE06, DD-r²SCAN and HISS"}, "the_lower_barrier_on_the_curves_is": {"the hole's": "DD-r²SCAN and HISS"}, "the_electron's_capture_is": {"inverted": "HSE06, DD-r²SCAN and HISS"}, "the_hole's_capture_is": {"inverted": "HSE06, DD-r²SCAN and HISS"}, "range_of_λ_among_the_hybrids_as_percent_of_its_mean": 106}, "atoms_in_HSE06": {"orbital_that_takes_the_carrier": "By Löwdin's projections at x = 0.5 and one k-point, which can make like atoms differ, it has 18% on Si6 (mostly p) and 17% on Si5 (mostly p), and 24% on the half of the atoms that is furthest from the defect.", "bonds_and_near_distances_that_change_most_Å_from_0_to_-1": ["Si6–Zn1 2.399 → 2.337", "Si5–Zn1 2.396 → 2.337", "Si10–Si8 2.362 → 2.339", "Si9–Si7 2.362 → 2.339", "Si5–Si7 2.352 → 2.330", "Si6–Si8 2.351 → 2.330"], "columns": "atom | place at x = 0, in Å from the defect's middle | move to x = 1, in Å | moments at x = 0 and 1, in μB", "nearest_atoms": ["Ga1 | 0.83 -0.87 0.87 | 0.01 0.01 -0.01 | 0.01 0.00", "Zn1 | -0.83 0.87 -0.87 | -0.05 -0.01 0.02 | 0.12 0.00", "Si1 | 0.79 2.05 -2.05 | -0.02 -0.03 0.02 | 0.01 0.00", "Si2 | -0.80 -2.08 2.08 | 0.00 0.01 -0.01 | 0.00 0.00", "Si3 | 2.06 0.78 2.07 | -0.01 0.00 0.00 | 0.01 0.00", "Si4 | 2.06 -2.07 -0.77 | -0.01 0.00 0.00 | 0.01 0.00", "Si5 | -2.12 -0.79 -2.02 | 0.07 0.00 -0.01 | 0.13 0.00", "Si6 | -2.12 2.02 0.79 | 0.07 0.00 0.00 | 0.14 0.00", "Si7 | -0.69 -2.06 -3.39 | -0.02 -0.03 -0.03 | 0.03 0.00", "Si8 | -0.69 3.40 2.06 | -0.02 0.03 0.03 | 0.03 0.00", "Si9 | -2.06 -3.42 -4.76 | 0.00 -0.02 -0.02 | 0.03 0.00", "Si10 | -2.06 4.76 3.42 | 0.00 0.02 0.02 | 0.03 0.00"]}, "curves_in_HSE06": {"columns": "x | Q in u½Å | the cell's energy in eV above its own minimum, of Ga_Si–Zn_Si(0) | of Ga_Si–Zn_Si(-1). Brackets mark a point that the curve leaves out, as one charge's electrons are changing their state there or before it, and a dash one that wasn't obtained.", "points": ["-6.02 | -6.33 | 2.575 | (3.724)", "-4.38 | -4.60 | 1.389 | 2.309", "-2.89 | -3.03 | 0.604 | 1.253", "-1.53 | -1.61 | 0.166 | 0.547", "0.00 | 0.00 | 0.000 | 0.087", "0.25 | 0.26 | 0.004 | 0.049", "0.50 | 0.53 | 0.015 | 0.022", "0.75 | 0.79 | 0.030 | 0.005", "1.00 | 1.05 | 0.049 | 0.000", "2.26 | 2.38 | (0.226) | 0.141", "3.60 | 3.78 | – | 0.599", "4.98 | 5.23 | – | 1.393", "6.47 | 6.80 | – | 2.582"]}, "host_crystal": {"primitive_cell_Å": ["0.0000 2.7221 -2.7221", "-2.7221 -2.7221 0.0000", "0.0000 2.7221 2.7221"], "supercell_matrix": [[-3, -6, -3], [-3, 0, 3], [-3, 0, -3]], "nearest_image_Å": 16.3, "means_over_directions_in_HSE06": {"optical_permittivity": 11.22, "static_permittivity": 11.2}, "masses_of_one_band_and_valley_in_HSE06": {"electron": {"density_of_states": 0.32, "harmonic_mean": 0.26}, "hole": {"density_of_states": 0.57, "harmonic_mean": 0.22}}}, "notes_on_the_results": {"notes_with_values_in_HSE06_unless_they_name_another_method": ["In DD-r²SCAN part of the carrier's orbital lies far from the defect's middle, so its values may depend on the cell's size.", "In HISS the carrier changes its orbital on the defect between the minima. The curves keep to one orbital, so barriers beyond that change are less sure.", "In r²SCAN a carrier spread over the cell on relaxing, so there are no values."]}, "run_times": ["HSE06 relaxation and search for lower electronic states in our DFT code, 3 runs (216 atoms): 27 to 41 s each on one H100.", "HSE06 in our DFT code: both charges' relaxations, the points of both curves, and the searches for lower electronic states (216 atoms): 274 s on one H100.", "HSE06 relaxation of the perfect supercell, and band edges in the primitive cell, in our DFT code (216 atoms): 23 s on one H200.", "HSE06 electron–phonon couplings with the band edges in our DFT code (216 atoms): 233 s on one H100.", "DD-r²SCAN in our DFT code: both charges' relaxations, the points of both curves, and the searches for lower electronic states (216 atoms): 443 s on one H100.", "DD-r²SCAN relaxation of the perfect supercell, and band edges in the primitive cell, in our DFT code (216 atoms): 19 s on one H200.", "HISS in our DFT code: both charges' relaxations, the points of both curves, and the searches for lower electronic states (216 atoms): 327 s on one H100.", "HISS relaxation of the perfect supercell, and band edges in the primitive cell, in our DFT code (216 atoms): 29 s on one H100.", "r²SCAN in our DFT code: both charges' relaxations, the points of both curves, and the searches for lower electronic states (216 atoms): 2,346 s on 32 vCPUs (AMD EPYC 9755).", "r²SCAN relaxation of the perfect supercell, and band edges in the primitive cell, in our DFT code (216 atoms): 34 s on 32 vCPUs (AMD EPYC)."]}